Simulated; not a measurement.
{"formula": "CaCuSi", "space_group": "P-6m2", "property": "electric field gradients and quadrupole couplings", "method": {"name": "r²SCAN", "program": "dft", "known_error": "In our tests on 74 crystals, 83 quadrupole couplings of various elements lay typically 10% from the measured ones, and within 25% four times in five, though small ones can be far off."}, "notes": ["The gradients are for atoms at rest. Vzz is the tensor's principal value of largest size. A coupling is the size of eQVzz/h, for the isotope's tabulated quadrupole moment Q (Stone, IAEA, INDC(NDS)-0833, 2021)."], "caution": "Some of these results are doubtful; see the notes after them.", "values": {"sites": {"Ca": {"Vzz_1e21_V_per_m2": -1.43, "asymmetry": 0.0, "isotope": "43Ca", "quadrupole_coupling_size_MHz": 1.41, "highest_NQR_line_MHz": 0.303}, "Cu": {"Vzz_1e21_V_per_m2": 5.76, "asymmetry": 0.0, "Vzz_axis": "along c", "isotope": "63Cu", "quadrupole_coupling_size_MHz": 30.6, "highest_NQR_line_MHz": 15.3}, "Si": {"Vzz_1e21_V_per_m2": 1.63, "asymmetry": 0.0}}}, "structure": {"cell": {"a": 4.034, "c": 4.262}, "sites": [["Ca", "1a", 0, 0, 0], ["Cu", "1d", "1/3", "2/3", 0.5], ["Si", "1f", "2/3", "1/3", 0.5]], "relaxed_in": "r²SCAN", "starting_structure": "a calculated one from the Materials Project"}, "ground_state": {"method": "r²SCAN", "program": "dft", "energy_above_hull_meV_per_atom": 14, "magnetic_order": "none"}, "notes_on_the_results": {"notes": ["By Löwdin's projections, Cu's d orbitals hold 9.69 electrons, and dxy + dx²−y² − (dxz + dyz)/2 − dz² is −0.08, with z along the axis of Vzz. These counts move charge from anions to cations, so they compare only between sites with like neighbours, and to about 0.03 electron. A positive imbalance makes Vzz more positive, but uneven p orbitals, which aren't counted, often outweigh it.", "At Ca and Si, a coarser mesh of k-points may change the gradient by up to a quarter, or by 0.04 × 10²¹ V/m² where it is small.", "The remaining notes are on the crystal's structure and ground state.", "Another structure of this formula, one built by analogy with a form of CaCuSn, in space group Imm2, lies 12 meV per atom below the crystal."]}, "run_times": {"this_property": ["r²SCAN single point with electric field gradients (3 atoms, 20,384 k-points): 13 s on 16 vCPUs (Intel Xeon).", "r²SCAN single point with electric field gradients (3 atoms, 7,600 k-points): 13 s on 4 vCPUs (AMD EPYC).", "r²SCAN single point (3 atoms, 4,624 k-points): 20 s on 4 vCPUs (Intel Xeon).", "Together these used 5.7 vCPU-minutes."]}}